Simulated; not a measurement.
{"formula": "Fe5Ni7", "space_group": "C2/m", "property": "magnetic ground state among collinear orders", "method": {"name": "r²SCAN", "program": "dft", "known_error": "On metals of V to Ni other than oxides and halides in our tests, it told rightly whether a magnet has a net moment or is an antiferromagnet in 82 of 96, made strong magnets' net moments 14% too large on average, and gave moments to 13 of 22 that have no magnetic order. Its competing phases and elements may have used one too. Put on one zero, their energies agreed within 0.13 meV per atom in nine of ten, but about one magnetic run in fifty ended in another state."}, "notes": ["The moments are spins alone, and a site's is that within a sphere whose radius is about 0.4 of its atom's shortest bond.", "A label such as Fe1 counts that element's sites, in the structure's order.", "Moments that are too large can reverse the polarisation's sign, as they do in iron.", "r²SCAN puts the magnetic metals Cr, Fe and Co too low in energy beside many of their compounds, so one that has been made can seem unstable, most of all where that element is among its competing phases.", "In our tests r²SCAN made most magnetic metals' net moments too large, a few by over half. A weak moment can be several times too large, and even a large one may not be real."], "caution": "Some of these results are doubtful; see the notes after them.", "structure": {"cell": {"a": 10.682, "b": 3.446, "c": 7.235, "beta": 90.55}, "sites": [["Fe", "2a", 0, 0, 0], ["Fe", "4i", 0.1683, 0, 0.2432], ["Fe", "4i", 0.3382, 0, 0.4922], ["Ni", "2c", 0, 0, 0.5], ["Ni", "4i", 0.1658, 0, 0.7507], ["Ni", "4i", 0.3327, 0, 0.9988], ["Ni", "4i", 0.4977, 0, 0.7497]], "relaxed_in": "r²SCAN", "starting_structure": "a calculated one from the Alexandria database"}, "values": {"magnetic_order": "ferromagnetic", "kind_of_order_is_decided_in_this_method": true, "net_moment_μB_per_formula_unit": 19.15, "magnetisation_T": 1.68, "site_moments_μB": {"Fe1": 3.01, "Fe2": 3.0, "Fe3": 2.99, "Ni1": 0.8, "Ni2": 0.78, "Ni3": 0.7, "Ni4": 0.71}, "spin_polarisation_at_fermi_level_percent": -57, "list_of_orders": [{"order": "parallel spins", "energy_meV_per_magnetic_atom": 0}, {"order": "spins opposed in none of the Fe1–Fe2 pairs at 2.52 Å, none of the Fe2–Fe3 pairs at 2.55 Å, none of the Fe3–Fe3 pairs at 2.55 Å and all at 3.47 Å", "energy_meV_per_magnetic_atom": 70}, {"order": "spins opposed in none of the Fe1–Fe2 pairs at 2.52 Å, none of the Fe2–Fe3 pairs at 2.55 Å, all of the Fe3–Fe3 pairs at 2.55 Å and all at 3.47 Å", "energy_meV_per_magnetic_atom": 76}, {"order": "spins opposed in all of the Fe1–Fe2 pairs at 2.52 Å, none of the Fe2–Fe3 pairs at 2.55 Å, none of the Fe3–Fe3 pairs at 2.55 Å and none at 3.47 Å", "energy_meV_per_magnetic_atom": 79}]}, "ground_state": {"method": "r²SCAN", "program": "dft", "energy_above_hull_meV_per_atom": 46}, "notes_on_the_results": {"notes": ["By their coarse meshes of k-points, the list's energies can be several meV off.", "The polarisation is averaged over about 0.1 eV, and is negative since it favours the minority spin.", "This is the lowest state found from 29 collinear starts. The list's distances and energies, per Fe or Ni atom, are from rougher runs with fewer k-points, on the structure relaxed from parallel spins. With the two compared states relaxed and with the full k-points, the best other state lies 65 meV per Fe or Ni atom higher. The list leaves out further states, from +88 up."]}}